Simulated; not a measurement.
{"material": "amorphous Si₄₉Al₃₄Mg₁₇ oxide", "nominal_atomic_percent": {"Al": 12.78, "Mg": 6.39, "O": 62.41, "Si": 18.42}, "how_its_cells_were_made": "The learned potential PET-MAD-S 1.6 cooled 6 melts of about 97 atoms (starting temperature 3600 to 4300 K) at 80 to 94 K/ps, with its pressure corrected to DFT's, to 45% of their starting temperature, and then to 300 K in a few ps. VASP, in r²SCAN+rVV10 without spin, then relaxed each glass's atoms and volume at 0 K. Springs kept the hot anions from pairing. So fast a quench leaves more disorder than a real glass has, and the composition may really crystallise or unmix.", "cell": "Number 6 of 6. One cell's values scatter about the glass's.", "atoms_in_the_cell": {"Al": 12, "Mg": 6, "O": 60, "Si": 18}, "structure": {"method": "A learned potential's quench, last relaxed in r²SCAN+rVV10 by our DFT code.", "cubic_cell_side_angstrom": 10.707, "positions_angstrom": {"Al": [[1.24, 0.28, 4.0], [3.07, 5.77, 2.24], [0.89, 1.32, 1.28], [5.58, 5.72, 7.76], [2.98, 10.33, 1.15], [4.26, 0.21, 3.59], [9.69, 2.22, 6.77], [1.55, 6.86, 6.9], [8.13, 7.03, 3.75], [3.21, 3.14, 0.8], [2.64, 0.9, 6.56], [5.65, 2.1, 4.48]], "Mg": [[7.22, 9.71, 4.52], [0.65, 5.85, 4.34], [2.52, 2.99, 3.95], [6.61, 8.89, 8.09], [6.48, 4.78, 5.23], [2.98, 5.26, 9.16]], "O": [[7.64, 1.26, 10.05], [10.65, 7.91, 0.76], [7.36, 5.53, 3.11], [0.04, 1.15, 7.72], [6.28, 9.37, 6.2], [3.13, 9.57, 10.19], [4.13, 6.25, 3.53], [9.37, 10.35, 0.59], [2.6, 10.53, 3.01], [7.77, 9.43, 9.41], [1.78, 1.43, 5.18], [10.15, 9.43, 6.9], [5.06, 5.97, 6.01], [1.09, 10.26, 1.02], [5.17, 2.97, 5.94], [7.1, 3.66, 9.55], [3.22, 2.11, 7.58], [3.6, 6.24, 0.63], [8.03, 6.26, 5.41], [9.64, 1.9, 5.05], [4.68, 6.59, 9.1], [7.11, 3.41, 1.45], [9.4, 6.09, 7.79], [7.03, 4.74, 7.14], [2.45, 6.12, 5.55], [4.6, 9.83, 2.07], [10.28, 3.86, 6.74], [6.18, 5.55, 0.31], [1.51, 6.54, 2.58], [2.32, 7.83, 8.12], [8.8, 8.59, 4.7], [0.21, 9.55, 9.35], [8.18, 2.07, 7.56], [5.7, 1.88, 8.3], [4.43, 9.34, 7.86], [6.91, 7.05, 7.79], [10.7, 5.29, 0.88], [2.88, 4.03, 2.28], [4.45, 4.33, 8.1], [9.22, 3.52, 2.95], [0.23, 7.27, 5.77], [0.02, 2.58, 0.59], [6.87, 3.26, 4.06], [2.03, 4.0, 10.39], [10.24, 4.12, 9.35], [6.01, 0.42, 4.09], [0.75, 3.88, 4.16], [1.26, 5.52, 7.99], [6.81, 8.34, 3.03], [3.91, 10.7, 5.62], [5.62, 8.02, 0.54], [9.77, 6.69, 3.03], [4.79, 3.31, 0.17], [6.93, 10.2, 1.15], [0.4, 1.52, 2.98], [2.0, 10.29, 7.7], [3.97, 8.23, 5.36], [2.65, 1.46, 0.93], [0.5, 9.56, 4.51], [4.15, 1.98, 3.59]], "Si": [[0.28, 10.32, 7.94], [3.92, 6.62, 5.07], [7.97, 6.08, 7.03], [10.31, 2.77, 3.87], [10.46, 4.86, 7.95], [10.63, 9.43, 0.23], [10.24, 8.71, 5.43], [2.97, 9.2, 8.64], [0.09, 6.63, 1.77], [4.66, 2.83, 7.48], [0.4, 4.0, 10.69], [7.67, 3.98, 2.83], [7.89, 10.47, 10.58], [6.03, 9.02, 1.74], [4.69, 9.4, 6.21], [7.22, 2.21, 8.81], [6.26, 3.94, 0.19], [5.03, 6.63, 10.69]]}}, "density": {"method": "The volume that VASP's r²SCAN+rVV10 gave after the learned potential's quench.", "known_error": "It was 4% from the measured density (root mean square) in 45 oxide glasses and dense films.", "g_per_cm3": 2.62}, "thermal_conductivity": {"method": "Calculated by the harmonic theory of Allen and Feldman, in r²SCAN+rVV10 without spin, by our plane-wave PAW DFT code. That relaxed the cell's atoms again at its volume, to 0.003 eV/Å, and found its force constants by perturbation theory, at 500 eV and Γ. They were interpolated to 4×4×4 wavevectors, with the long-ranged forces of the Born charges. A mode's diffusivity sums its couplings to the others by the heat flux, and we gave that sum's delta function a Gaussian's standard deviation of 1.5 meV, which is four spacings of the lower half of the modes. The modes have Bose–Einstein statistics, and the structure is frozen at every temperature. Anharmonicity, the long free paths of sound waves, any electrons' heat and a film's interfaces are left out.", "known_error": "It usually reads low, and it failed its check on films. For about 55 bulk oxide glasses at room temperature, it gave a median 0.8 of the measured value, and 0.65 to 1.1 for eight in ten. About a quarter of those were measured as diffusivities, which we multiplied by our own heat capacities. For 19 oxide and nitride films the median was 0.8 too, but that range was 0.5 to 1.6, and it predicted the changes between one laboratory's films no better than assuming none. In–Zn and In–Ga–Zn oxides read 0.45 to 0.75, and no oxide of Hf or Zr could be checked. Other temperatures are nearly unchecked, and the cold values can be much lower still, as Si₃N₄'s was at 100 K.", "at_300_k_w_per_m_k": 1.1, "along_x_y_and_z_at_300_k_w_per_m_k": [1.09, 1.12, 1.09], "by_temperature_w_per_m_k": {"100 K": 0.505, "150 K": 0.735, "200 K": 0.898, "250 K": 1.01, "300 K": 1.1, "400 K": 1.21, "500 K": 1.27, "600 K": 1.32}}, "dielectric_response": {"method": "Perturbation theory in r²SCAN+rVV10 by our DFT code, on a shifted 2×2×2 mesh, with the ions' part from the harmonic modes at Γ. One soft mode can dominate that part in a cell.", "known_error": "These weren't themselves checked against measurements. In 356 oxide cells both constants were a median 2% above those of a method in VASP, whose static constant erred by about 25% against measured oxides. That one was 1.6 to 1.8 times too high for five of nine films with much La or Zr, and only 0.4 to 0.6 of the four highest measured constants, those of Nb₂O₅, SrTa₂O₆, LaLuO₃ and a bismuth borate.", "electronic_dielectric_constant": 2.44, "static_dielectric_constant": 6.1, "mean_born_charges_e": {"Al": 2.69, "Mg": 2.01, "O": -1.69, "Si": 3.19}}, "run_times": ["r²SCAN+rVV10 relaxation, perturbation theory with a field and Allen–Feldman sums in our DFT code (96 atoms): 429 s on 16 vCPUs (AMD EPYC)."]}